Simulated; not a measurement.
{"formula": "Ca4Al6O12(SO4)", "space_group": "I-43m", "property": "Raman spectrum", "method": {"name": "harmonic modes at Γ, from force constants, Born charges and Raman tensors by perturbation theory in r²SCAN, with Placzek's formula for a powder's areas at 532 nm and 300 K, off resonance", "program": "The DFT code, with our own scripts for the modes, their symmetries and their areas", "known_error": "In our tests on 40 insulators, half of 110 measured Raman lines were met within 1.4%, and nine in ten within 7%; none of those crystals had an imaginary mode at Γ."}, "notes": ["Strongest means of largest area. Widths aren't calculated, and a narrow line may stand taller.", "Only a few kinds of bond are examined in naming a mode's motion, so it may also stretch others.", "Stability away from Γ wasn't calculated.", "The remaining notes are on the crystal's structure and ground state.", "The gap in r²SCAN is typically 20 to 30% too narrow, by our tests."], "caution": "Some of these results are doubtful; see the notes after them.", "structure": {"cell": {"a": 9.083}, "sites": [["Ca", "8c", 0.1873, 0.1873, 0.1873], ["Al", "12d", 0.25, 0.5, 0], ["S", "2a", 0, 0, 0], ["O", "8c", 0.4058, 0.4058, 0.4058], ["O", "24g", 0.1463, 0.1463, 0.4289]], "relaxed_in": "r²SCAN", "starting_structure": "a calculated one from the Materials Project"}, "values": {"lines_allowed_by_symmetry": 22, "strongest_line_cm-1": null, "strongest_line_percent_of_area": null, "strongest_line_efficiency_1e-9_per_cm_per_sr": null, "total_efficiency_1e-9_per_cm_per_sr": null, "lines": [{"frequency_cm-1": 84, "symmetry": "T2", "area_percent_of_strongest": null, "kinetic_energy_and_motion": "O 52%, Ca 26%, S 18%"}, {"frequency_cm-1": 121, "symmetry": "T2", "area_percent_of_strongest": null, "kinetic_energy_and_motion": "O 70%"}, {"frequency_cm-1": 154, "symmetry": "A1", "area_percent_of_strongest": null, "kinetic_energy_and_motion": "Ca 75%, O 25%"}, {"frequency_cm-1": 163, "symmetry": "T2", "area_percent_of_strongest": null, "kinetic_energy_and_motion": "Ca 83%"}, {"frequency_cm-1": 187, "symmetry": "E", "area_percent_of_strongest": null, "kinetic_energy_and_motion": "Ca 94%"}, {"frequency_cm-1": 236, "symmetry": "T2", "area_percent_of_strongest": null, "kinetic_energy_and_motion": "O 66%, Ca 26%"}, {"frequency_cm-1": 265, "symmetry": "A1", "area_percent_of_strongest": null, "kinetic_energy_and_motion": "O 78%, Ca 22%"}, {"frequency_cm-1": 271, "symmetry": "E", "area_percent_of_strongest": null, "kinetic_energy_and_motion": "O 85%"}, {"frequency_cm-1": 315, "symmetry": "T2", "area_percent_of_strongest": null, "kinetic_energy_and_motion": "O 68%, Al 16%, Ca 15%"}, {"frequency_cm-1": 414, "symmetry": "T2", "area_percent_of_strongest": null, "kinetic_energy_and_motion": "O 55%, Al 42%"}, {"frequency_cm-1": 437, "symmetry": "T2", "area_percent_of_strongest": null, "kinetic_energy_and_motion": "O 59%, Al 30%"}, {"frequency_cm-1": 439, "symmetry": "E", "area_percent_of_strongest": null, "kinetic_energy_and_motion": "O 98%; bends SO₄ groups"}, {"frequency_cm-1": 484, "symmetry": "E", "area_percent_of_strongest": null, "kinetic_energy_and_motion": "O 65%, Al 30%"}, {"frequency_cm-1": 514, "symmetry": "A1", "area_percent_of_strongest": null, "kinetic_energy_and_motion": "O 96%"}, {"frequency_cm-1": 558, "symmetry": "E", "area_percent_of_strongest": null, "kinetic_energy_and_motion": "O 62%, Al 38%"}, {"frequency_cm-1": 603, "symmetry": "T2", "area_percent_of_strongest": null, "kinetic_energy_and_motion": "O 76%, S 22%; bends SO₄ groups"}, {"frequency_cm-1": 655, "symmetry": "T2", "area_percent_of_strongest": null, "kinetic_energy_and_motion": "Al 67%, O 33%; stretches Al–O"}, {"frequency_cm-1": 700, "symmetry": "T2", "area_percent_of_strongest": null, "kinetic_energy_and_motion": "Al 61%, O 39%; stretches Al–O"}, {"frequency_cm-1": 833, "symmetry": "T2", "area_percent_of_strongest": null, "kinetic_energy_and_motion": "O 74%, Al 26%; stretches Al–O"}, {"frequency_cm-1": 879, "symmetry": "E", "area_percent_of_strongest": null, "kinetic_energy_and_motion": "O 86%; stretches Al–O"}, {"frequency_cm-1": 975, "symmetry": "A1", "area_percent_of_strongest": null, "kinetic_energy_and_motion": "O 100%; stretches S–O symmetrically"}, {"frequency_cm-1": 1144, "symmetry": "T2", "area_percent_of_strongest": null, "kinetic_energy_and_motion": "O 56%, S 44%; stretches S–O antisymmetrically"}], "optical_modes_by_where_symmetry_allows_them": {"Raman": "4A1 + 6E", "Raman and infrared": "12T2", "neither Raman nor infrared": "2A2 + 8T1"}, "mean_electronic_permittivity": 2.56}, "ground_state": {"method": "r²SCAN", "program": "dft", "energy_above_hull_meV_per_atom": 37, "magnetic_order": "none"}, "notes_on_the_results": {"notes": ["By the unsettled areas, the line of largest area, at 975 cm⁻¹ and of symmetry A1, has an efficiency of 22.9 × 10⁻⁹ per cm and steradian, and 31% of the area of all the transverse lines. Together, they have 74.6 × 10⁻⁹ per cm and steradian.", "No strongest line or area counts as a value, since the structure is unstable as calculated.", "In the vibration at 975 cm⁻¹, with the largest move of an atom taken as 0.1 Å, the first-order changes of length include +0.10 Å for S–O (1.48 Å long).", "For the three strongest lines by the unsettled areas, the sites with at least 15% of the kinetic energy are: O1 (100%) in the A1 line at 975 cm⁻¹; Ca (83%) in the T2 line at 163 cm⁻¹; Ca (94%) in the E line at 187 cm⁻¹. An element's sites are numbered in the structure's order.", "An imaginary frequency means that in r²SCAN the crystal would distort along that vibration. Moving the atoms along the vibration at 103i cm⁻¹ would lower the space group to I-4, R3 or Cm, or further, depending on how its components are combined.", "Polar modes are given at their transverse frequencies, with only the Raman area that is scattered within about 15 cm⁻¹ of those. Their longitudinal and oblique waves scatter at other frequencies, up to 1162 cm⁻¹, and are left out of the lines, the total and the shares.", "An imaginary mode, T1 at 103i cm⁻¹, isn't Raman-active, and so isn't among the lines.", "The remaining notes are on the crystal's structure and ground state.", "Another structure of this formula, one from the Materials Project in space group Aem2, lies 28 meV per atom below the crystal."]}, "run_times": {"this_property": ["r²SCAN DFPT Γ-point phonons, permittivity and Born charges with their ground state (27 atoms, 3×3×3 k-mesh, further k-points of its own for the field's response): 81 s on 16 vCPUs (Intel Xeon).", "r²SCAN DFPT Raman tensors and χ⁽²⁾ with their ground state (27 atoms, 2×2×2 k-mesh, 3×3×3 k-mesh for the density and further k-points of its own for the field's response): 48 s on 16 vCPUs (Intel Xeon).", "Together these used 34 vCPU-minutes."]}}